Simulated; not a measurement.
{"formula": "YbCoO3", "space_group": "Pnma", "property": "orbital make-up of the electronic states", "method": {"name": "r²SCAN+U (U = 2.3 eV on Co), with Löwdin's projections of the states", "program": "our DFT code", "known_error": "In our tests on eleven compounds of Cr to Ni, VASP's U, which acts on other orbitals than our DFT code's, gave the d states 1 to 9 points more of the valence edge, in one made the lowest empty state another band's, and moved the d states' centre up by up to 0.4 eV and the anion's p down by up to 0.6 in the five where those were compared, while another choice of orbitals often changes a share by 10 to 60% of itself."}, "notes": ["Our DFT code projects the states on free atoms' orbitals, made orthogonal by Löwdin's method, and our own script averages over energy, so counts and shares are approximate.", "A shell's centre is the mean energy of the middle 80% of its filled states, over all its element's atoms, and its marks are the means around their 10% and 90% points. Its count includes its share of the bonds, so a formally empty shell has one too.", "What a shell has below the lowest energy that is counted, as in the 2s bands of N, O and F, is left out, so its count can be short.", "Energies are from the valence-band top, and states are counted down to −12 eV. A shell may have gaps between its marks, so its centre is a mean and needn't be a level. Weight in a distant band can pull a mark far out, and the centre too.", "The U lowers the filled states of the shell that it acts on and raises the empty ones, so these figures depend on its size.", "The shares of the highest filled and the lowest empty state are means over any states that are degenerate with them. Those within 0.3 eV can differ, since a flatter band nearby can outweigh that state.", "The rest of the states lies in shells that aren't named, such as most elements' outer s, or in no orbital, as between the atoms. Most metals' empty p shells aren't projected on, so their neighbours' counts and shares take in part of that weight.", "The d shell of Yb is wide enough to take in part of the neighbours' states, so its weight in the filled states can be too high.", "These states are calculated without spin–orbit coupling, which would split Yb 4f.", "The remaining notes are on the crystal's structure and ground state.", "r²SCAN binds trivalent Yb too weakly, by about 0.6 eV for each Yb atom beyond its usual error, and divalent YbCl₂ by 0.4, in our tests against measurement. It also puts Yb's filled 4f levels too high, which narrows the gap of a compound of divalent Yb or closes it.", "Beside the open 4f shell of trivalent Ce, Eu or Yb, the gap in r²SCAN+U usually opens at the 4f levels, and was 4 to 8 times too narrow in our tests on five oxides.", "r²SCAN+U can choose the wrong magnetic order, or give one to a crystal that really has none."], "caution": "The crystal's structure or ground state is in some doubt; see the notes after the results.", "values": {"filled_shells": {"Yb 5d": {"electrons_per_atom": 1.1, "centre_eV": -3.53, "lower_mark_eV": -5.6, "upper_mark_eV": -1.0}, "Yb 4f": {"electrons_per_atom": 13.0, "centre_eV": -1.43, "lower_mark_eV": -2.6, "upper_mark_eV": -0.4}, "Co 3d": {"electrons_per_atom": 7.1, "centre_eV": -2.63, "lower_mark_eV": -5.1, "upper_mark_eV": -0.6}, "O 2p": {"electrons_per_atom": 5.0, "centre_eV": -2.87, "lower_mark_eV": -5.3, "upper_mark_eV": -0.6}}, "shares_within_0.3_eV_of_the_valence_band_top_percent": {"Yb 4f": 45, "O 2p": 38, "Co 3d": 15, "Yb 5d": 1, "the rest": 1}, "shares_within_0.3_eV_of_the_conduction_band_bottom_percent": {"Yb 4f": 92, "O 2p": 6, "Co 3d": 1, "Yb 5d": 1, "the rest": 1}, "shares_of_the_highest_filled_state_percent": {"O 2p": 41, "Yb 4f": 40, "Co 3d": 17, "Yb 5d": 1, "the rest": 2}, "shares_of_the_lowest_empty_state_percent": {"Yb 4f": 94, "O 2p": 4, "Co 3d": 1, "Yb 5d": 1, "the rest": 1}, "other_spins_edge_below_the_valence_band_top_eV": 0.2, "other_spins_edge_above_the_conduction_band_bottom_eV": 1.15, "top_and_bottom_have_opposite_spins": false}, "structure": {"cell": {"a": 5.402, "b": 7.304, "c": 5.117}, "sites": [["Yb", "4c", 0.0706, 0.25, 0.4818], ["Co", "4a", 0, 0, 0], ["O", "4c", 0.4668, 0.25, 0.6052], ["O", "8d", 0.1977, 0.5526, 0.6916]], "relaxed_in": "r²SCAN+U (U = 2.3 eV on Co)", "starting_structure": "a measured one from the Crystallography Open Database"}, "ground_state": {"method": "r²SCAN+U", "program": "our DFT code", "energy_above_hull_meV_per_atom": 26, "magnetic_order": "ferromagnetic", "kind_of_order_is_decided_in_this_method": false}, "notes_on_the_results": {"notes": ["The remaining notes are on the crystal's structure and ground state.", "The magnetic order is undecided, since no other order was obtained on this structure.", "A distortion to a lower symmetry shifts atoms by up to 0.02 Å, which is averaged out in the structure that is given."]}, "run_times": {"this_property": ["Our DFT code, r²SCAN+U single point with density of states, with its SCF unconverged (40 atoms, 96 k-points, 490-point k-mesh for the density of states, spin-polarised): 9.8 min on 16 vCPUs (AMD EPYC).", "Our DFT code, r²SCAN+U single point with density of states (40 atoms, 96 k-points, 490-point k-mesh for the density of states, spin-polarised): 21 min on 32 vCPUs (AMD EPYC).", "Together these used 14 vCPU-hours."]}}